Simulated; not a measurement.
{"material": "amorphous Al₆₇Si₁₆Ba₁₂Sr₅ oxide", "nominal_atomic_percent": {"Al": 26.85, "Ba": 4.81, "O": 59.92, "Si": 6.41, "Sr": 2.0}, "how_its_cells_were_made": "The learned potential PET-MAD-S 1.6 cooled 6 melts of about 98 atoms (starting temperature 3100 to 3700 K) at 69 to 81 K/ps, with its pressure corrected to DFT's, to 45% of their starting temperature, and then to 300 K in a few ps. VASP, in r²SCAN+rVV10 without spin, then relaxed each glass's atoms and volume at 0 K. Springs kept the hot anions from pairing. So fast a quench leaves more disorder than a real glass has, and the composition may really crystallise or unmix.", "cells": 6, "density": {"method": "The volume that VASP's r²SCAN+rVV10 gave after the learned potential's quench.", "known_error": "It was 4% from the measured density (root mean square) in 45 oxide glasses and dense films.", "g_per_cm3": 3.4}, "thermal_conductivity": {"method": "Calculated by the harmonic theory of Allen and Feldman, in r²SCAN+rVV10 without spin, by our plane-wave PAW DFT code. That relaxed each cell's atoms again at its volume, to 0.003 eV/Å, and found its force constants by perturbation theory, at 500 eV and Γ. They were interpolated to 4×4×4 wavevectors, with the long-ranged forces of the Born charges. A mode's diffusivity sums its couplings to the others by the heat flux, and we gave that sum's delta function a Gaussian's standard deviation of 1.3 to 1.4 meV, which is four spacings of the lower half of the modes. The modes have Bose–Einstein statistics, and the structure is frozen at every temperature. Anharmonicity, the long free paths of sound waves, any electrons' heat and a film's interfaces are left out.", "known_error": "It usually reads low, and it failed its check on films. For about 55 bulk oxide glasses at room temperature, it gave a median 0.8 of the measured value, and 0.65 to 1.1 for eight in ten. About a quarter of those were measured as diffusivities, which we multiplied by our own heat capacities. For 19 oxide and nitride films the median was 0.8 too, but that range was 0.5 to 1.6, and it predicted the changes between one laboratory's films no better than assuming none. In–Zn and In–Ga–Zn oxides read 0.45 to 0.75, and no oxide of Hf or Zr could be checked. Other temperatures are nearly unchecked, and the cold values can be much lower still, as Si₃N₄'s was at 100 K.", "numerical_tests": "In tests on three to fourteen oxide cells each, other k-points, a higher cutoff or HSE06 moved the value at 300 K by under 2%. Twice the atoms moved Al₂O₃'s by 2%, and SiO₂'s by −1 ± 8%. VASP's force constants, with our own sum, agreed within 3% in two cells.", "at_300_k_w_per_m_k": 0.948, "its_standard_error_over_the_cells": 0.01, "by_cell_at_300_k_w_per_m_k": {"1": 0.96, "2": 0.98, "3": 0.943, "4": 0.888, "5": 0.939, "6": 0.977}, "thermal_diffusivity_at_300_k_mm2_per_s": 0.455, "by_temperature_w_per_m_k": {"100 K": 0.423, "150 K": 0.623, "200 K": 0.768, "250 K": 0.872, "300 K": 0.948, "400 K": 1.05, "500 K": 1.1, "600 K": 1.14}}, "minimum_thermal_conductivity": {"method": "Cahill and Pohl's formula, for comparison, with the speeds of sound from Voigt's averages of VASP's r²SCAN+rVV10 elastic constants. For those a learned potential proposed how the ions follow a strain.", "known_error": "For about 75 oxides and nitrides, the value at 300 K was a median 1.0 times the measured one, and 0.7 to 1.6 for eight in ten. Such cells' Young's moduli average about a fifth under the measured ones, so the speeds are probably a tenth low.", "longitudinal_and_transverse_speeds_km_per_s": [5.97, 3.35], "at_300_k_w_per_m_k": 1.1, "at_high_temperature_w_per_m_k": 1.3}, "thermodynamics": {"method": "Our harmonic sums over the same r²SCAN+rVV10 modes of our DFT code, at constant volume.", "known_error": "They weren't checked against measurements. They leave out anharmonicity, expansion, the glass transition and the configurational entropy.", "heat_capacity_j_per_g_k": {"100 K": 0.225, "150 K": 0.35, "200 K": 0.456, "250 K": 0.543, "300 K": 0.613, "400 K": 0.711, "500 K": 0.773, "600 K": 0.813}, "vibrational_entropy_at_300_k_j_per_k_and_mole_of_atoms": 16.1, "zero_point_energy_mev_per_atom": 87.2}, "vibrations": {"method": "Our sums over the same harmonic r²SCAN+rVV10 modes and Allen–Feldman diffusivities of our DFT code, with the cells pooled. A participation ratio is 1 where all atoms share a mode's energy equally.", "known_error": "They weren't checked against measurements. In four cells of various glasses, VASP's wavenumbers agreed within about 5 cm⁻¹ (root mean square). So small a cell describes the lowest band poorly, and overstates a localised mode's participation ratio.", "columns": ["per cent of the modes", "their mean diffusivity in mm²/s", "per cent of the conductivity at 300 K", "their mean participation ratio at Γ", "per cent of the infrared intensity at Γ, by the Born charges of every cell"], "by_wavenumber_per_cm": {"0 to 100": [7.2, 0.566, 13.4, 0.12, 1.1], "100 to 200": [13.1, 0.579, 24.1, 0.4, 2.8], "200 to 300": [14.1, 0.557, 23.1, 0.48, 4.4], "300 to 400": [13.6, 0.487, 17.5, 0.47, 7.8], "400 to 500": [10.4, 0.373, 8.9, 0.44, 8.7], "500 to 600": [8.7, 0.3, 5.0, 0.36, 9.3], "600 to 700": [9.5, 0.265, 4.0, 0.33, 15.1], "700 to 800": [7.5, 0.213, 2.0, 0.23, 15.0], "800 to 900": [5.9, 0.156, 0.9, 0.13, 13.7], "900 to 1000": [5.8, 0.161, 0.7, 0.12, 12.6], "1000 to 1100": [3.4, 0.159, 0.3, 0.09, 7.5], "1100 to 1200": [0.7, 0.103, 0.0, 0.03, 1.8], "1200 to 1300": [0.1, 0.05, 0.0, 0.02, 0.2]}}, "dielectric_response": {"method": "Perturbation theory in r²SCAN+rVV10 by our DFT code, on a shifted 2×2×2 mesh, with the ions' part from the harmonic modes at Γ. One soft mode can dominate that part in a cell, so these are medians over every cell.", "known_error": "These weren't themselves checked against measurements. In 356 oxide cells both constants were a median 2% above those of a method in VASP, whose static constant erred by about 25% against measured oxides. That one was 1.6 to 1.8 times too high for five of nine films with much La or Zr, and only 0.4 to 0.6 of the four highest measured constants, those of Nb₂O₅, SrTa₂O₆, LaLuO₃ and a bismuth borate.", "electronic_dielectric_constant": 2.71, "static_dielectric_constant": 8.76, "mean_born_charges_e": {"Al": 2.65, "Ba": 2.63, "O": -1.81, "Si": 3.06, "Sr": 2.45}}, "run_times": ["r²SCAN+rVV10 relaxation, perturbation theory with a field and Allen–Feldman sums in our DFT code, 6 runs (97 to 102 atoms): 354 to 419 s each on 16 vCPUs (AMD EPYC)."]}